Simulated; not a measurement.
{"formula": "Y7Pt2Se2", "space_group": "Imm2", "property": "optical response and colour of a metal", "method": {"name": "r²SCAN", "program": "dft", "known_error": "In our tests on 21 metals, its reflectance near 633 nm missed the measured one by 4 percentage points in the median, but by 19 to 28 in copper, TiN and AuAl₂, and in an earlier test by 38 in VN."}, "notes": ["The spectrum is that of independent particles, without local fields or spin–orbit coupling. The free electrons' damping isn't calculated, but taken as 0.1 eV. The transitions between bands are smeared by 0.1 eV, and their lifetimes, which would smooth peaks and dips, are left out.", "A reflectance is a flat surface's at normal incidence, and the colour is that of its mirror reflection in daylight. They and ε are means over polarisations. The film is free-standing and has that mean ε, and the sunlight is AM1.5G. The sphere is far smaller than the wavelength, and a value for a range is a mean over photon energy.", "The lowest plasmon is taken as the first energy at which ε₁ rises through zero with an ε₂ under 2, or under 5 if that zero is sharp. The strongest peak of energy loss can lie far higher. Over 8 eV ε₁ often grazes zero, so the plasmon can be many eV wide, and another zero could have counted. Its energy hasn't been tested against measurement."], "values": {"unscreened_plasma_energy_of_free_electrons_eV": 2.03, "least_unscreened_plasma_energy_over_polarisations_eV": 0.83, "polarisation_of_plasmon_and_onset": "along a", "lowest_plasmon_eV": 14.21, "interband_onset_eV": null, "reflectance_percent": {"450 nm": 34, "550 nm": 43, "633 nm": 48, "650 nm": 48}, "permittivity_at_633_nm": {"ε1": 0.06, "ε2": 13}, "interband_ε2": {"0.5 eV": 35, "0.75 eV": 30, "1 eV": 24, "1.25 eV": 21, "1.5 eV": 20, "2 eV": 13, "3 eV": 6.7, "5 eV": 8.1}, "colour_CIELAB": {"L*": 72, "a*": 2, "b*": 12, "C*": 12}, "sunlight_absorbed_by_an_opaque_piece_percent": 52, "daylight_through_a_10_nm_film_percent": 40, "width_of_hyperbolic_range_eV": 0.0, "absorption_of_a_small_sphere_in_water_um2_per_um3": {"400 to 700 nm": 23, "700 to 1350 nm": 6.9}, "mean_interband_ε2_from_800_to_2500_nm": 25}, "structure": {"cell": {"a": 3.912, "b": 15.272, "c": 9.432}, "sites": [["Y", "2a", 0, 0, 0], ["Y", "4d", 0, 0.1219, 0.3999], ["Y", "4d", 0, 0.3164, 0.6095], ["Y", "4d", 0, 0.3651, 0.2506], ["Pt", "4d", 0, 0.2398, 0.9083], ["Se", "2a", 0, 0, 0.6476], ["Se", "2b", 0, 0.5, 0.7474]], "relaxed_in": "r²SCAN", "starting_structure": "a calculated one, made by putting other elements into a structure from the Materials Project or the Crystallography Open Database and relaxing it with the learned potential PET-OMat"}, "ground_state": {"method": "r²SCAN", "program": "dft", "energy_above_hull_meV_per_atom": 18, "magnetic_order": "none"}, "notes_on_the_results": {"notes": ["The free electrons' plasma energy is 2.03 eV (3.2 along a, 0.8 along b and 1.2 along c). The plasmon is given for light polarised along a, where the crystal conducts best. That polarisation's ε₁ first rises through zero at 1.04 eV, but with an ε₂ of 20 that is too damped to count as a plasmon. The lowest zero that is sharp, or has little loss, is the plasmon at 14.21 eV.", "Up to 8 eV, the mean ε₂ of the transitions between bands has a local peak of 9.0 at 4.6 eV. For light polarised along a, the ε₂ of the transitions between bands is already over 1 at 0.3 eV, the lowest energy that is looked at, so no onset is given. A clear window, in which it stays under 1 just above the plasmon, is looked for only where the plasmon lies under 5 eV.", "At 633 nm, by axis, ε is −4.3 + 12i along a, 5.3 + 14i along b and −0.76 + 13i along c. Depending on the polarisation, it reflects 54% along a, 43% along b and 48% along c, a contrast of 11 points.", "The absorption of a small sphere of it in water has no strong, clear peak between 0.5 and 5 eV, but rises to 54 μm² per μm³ by 5 eV. The sphere's plasmon needs ε₁ near −3.5 and a small ε₂.", "From 0.3 eV, the lowest energy that is looked at, to 2.52 eV, ε₁ is negative for one polarisation and positive for another, and that is the widest of several such stretches. But to count as hyperbolic it has to be larger in size than ε₂ in both, and no such range is 0.05 eV wide. Within that stretch it comes nearest at 0.58 eV, where ε is −17 + 31i along a, 13 + 24i along b and 8.9 + 40i along c."]}, "run_times": {"this_property": ["r²SCAN single point with independent-particle optics (11 atoms, 225 k-points, 199 bands, k·p interpolation between the k-points): 2.8 min on 4 vCPUs (AMD EPYC)."]}}